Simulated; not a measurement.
{"formula": "Cu2CdSiTe2S2", "space_group": "Fmm2", "property": "point defect", "of": {"defect": "N on S's site"}, "method": {"name": "HSE06 supercell at one k-point, with the atoms held where r²SCAN left them after a search in PBEsol, and corrected for its size", "program": "VASP 6.6.1, with our DFT code for the band gap and the permittivities, and pydefect 0.10.1 for the correction"}, "notes": ["Charges from +1 to −1 were calculated, in a supercell of 48 atoms whose images lie 10.7 Å apart. There, at one mean-value k-point, away from Γ, VASP relaxed eight defect structures with PBEsol, and then, with r²SCAN, the best at each charge that the defect held. A relaxation stops, often at its first step in the second functional, once it is predicted to gain under 4 meV more in the first or 8 meV in the second, and that gain is counted. One that runs out of steps may have up to 50 meV left. The size correction (after Kumagai and Oba) uses a static permittivity of 10.9 to 12.3 by axis.", "Only the nearest neighbours are listed, so longer bonds may be left out.", "A shallow level's depth isn't the hybrid's own, since the model takes its mass and permittivity from the study in r²SCAN.", "The remaining notes are on the crystal's structure and ground state.", "r²SCAN puts Cu's and Ag's filled d levels too high, so such a compound's gap is typically 0.6 to 1.1 eV too narrow, and can close."], "caution": "Some of these results are doubtful; see the notes after them.", "structure": {"cell": {"a": 8.194, "b": 8.265, "c": 11.006}, "sites": [["Cu", "8b", 0.25, 0.25, 0], ["Cd", "4a", 0, 0, 0.2079], ["Si", "4a", 0, 0, 0.7114], ["Te", "8c", 0, 0.231, 0.859], ["S", "8d", 0.2143, 0, 0.5947]], "relaxed_in": "r²SCAN", "starting_structure": "a calculated one from the Open Quantum Materials Database"}, "values": {"host_band_gap_eV": 1.17, "stable_charges": [0, -1], "transition_levels": [{"charges": "0/-1", "above_valence_band_eV": 0.05, "below_conduction_band_eV": 1.12, "kind": "shallow acceptor"}]}, "ground_state": {"method": "r²SCAN", "program": "our DFT code", "energy_above_hull_meV_per_atom": 77, "magnetic_order": "none"}, "notes_on_the_results": {"notes": ["VASP then ran HSE06 on two of the defect's structures and on the perfect cell, with the atoms held. Those are the states that were stable in r²SCAN or might become so, and the hybrid hasn't tested any other charge. The valence-band top is the perfect cell's highest level, moved by r²SCAN's step from its k-point to the true top, and the gap of 1.2 eV is HSE06's by our DFT code. These values leave out spin–orbit coupling, which narrows the ground state's gap by 0.02 eV.", "As the Fermi level rises through the gap, the defect's charge goes from 0 to −1. (0/−1) is shallow: no deeper state of its hole was found, and a hydrogen-like model with a calculated band mass of 0.53 free-electron masses binds it by roughly 0.052 eV. No positive state was found to be stable in the gap.", "Counting from the valence-band top, the study from r²SCAN's energies, in the same gap, has (0/−1) shallow, about 0.052 eV from the valence-band top by a hydrogen-like model.", "At a charge of −1, it has 1 Si at 1.69 Å, 2 Cu at 1.99 Å and 1 Cd at 2.24 Å, where S had 1 Si at 2.18 Å, 2 Cu at 2.33 Å and 1 Cd at 2.65 Å.", "In HSE06 some of the charge is in a band at a charge of 0, so that state is left out.", "These further numbers aren't settled. A state at a charge of 0 isn't counted, since some of the charge is in a band. If it is counted, then by HSE06's own states, at 0 and −1, (0/−1) lies 0.22 eV above the valence-band top. The energy of so spread a hole depends on the cell. At its one k-point, the perfect crystal's highest filled level lies 0.07 eV below the valence-band top, and the hole gains up to 0.12 eV by exchange with itself."], "on_the_method": {"known_error": "Only two deep acceptors' levels were checked, which were 0.06 and 0.13 eV deeper than measured."}}, "run_times": {"this_property": ["Our DFT code, r²SCAN single point (8 atoms, 4×4×4 k-mesh): 12 s on 4 vCPUs (AMD EPYC).", "Our DFT code, HSE06 single point with band energies (8 atoms, 75 k-points, bands at 1 k-point): 56 s on 16 vCPUs (AMD EPYC).", "Our DFT code, r²SCAN single point with band energies (8 atoms, 5×5×5 k-mesh, bands at 4 k-points): 17 s on 4 vCPUs (AMD EPYC).", "Our DFT code, r²SCAN DFPT Γ-point phonons, permittivity and Born charges with their ground state (8 atoms, 200 k-points, further k-points of its own for the field's response): 84 s on 16 vCPUs (AMD EPYC).", "pydefect, finite-size charge corrections, 8 runs: 2 s each on 4 vCPUs (AMD EPYC), summing to 16 s.", "Its runs, timed or not, include those on the perfect crystal, and the semilocal search for the defect's structures."]}}